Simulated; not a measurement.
{"formula": "Fe2NbSn", "space_group": "Fm-3m", "property": "relaxed structure and formation energy", "method": {"name": "r²SCAN", "program": "dft", "known_error": "On magnetic metals in our tests, it missed measured formation enthalpies by 0.08 eV per atom and volumes by 2% on average. Its competing phases and elements may have used any of our builds. Put on one zero, their energies agreed within 0.13 meV per atom in nine of ten, but about one magnetic run in fifty ended in another state."}, "notes": ["A learned potential took the relaxation's first steps, and DFT finished it. No distortion of lower symmetry was looked for, except any that an order of spins or orbitals brings, so the crystal may be unstable against one.", "The values with spin–orbit coupling rest on a further run, with no atom moved and the spins started along c. All the others leave it out.", "The hull is built from a list of measured and predicted phases of these elements, in the same method. Most of those were relaxed by a learned potential and then loosely by DFT, which in a few left the potential's cell as it was.", "In our tests the cohesive energies of 22 transition metals missed by 0.4 eV per atom on average, and a compound carries its elements' errors in proportion.", "The states at the Fermi level are averaged over about 0.1 eV.", "Our list of phases has no other structure of this formula, so none was compared.", "r²SCAN puts the magnetic metals Cr, Fe and Co too low in energy beside many of their compounds, so one that has been made can seem unstable, most of all where that element is among its competing phases. In our tests, the formation energies of CoSb, Co₂P, Zr₂Co, HfCo₂, FeGe, FeSi and Cr₃Si lay about 0.1 to 0.2 eV per atom above measured ones, but those of Pt's alloys with Cr or Fe (CrPt₃, FePt, FePt₃ and Fe₃Pt) lay about as far below. r²SCAN puts grey tin, the reference for Sn, about 0.1 eV per atom too far below white tin, the metal (against the real difference in Mehl et al., arXiv:2010.07168). So a metal's formation energy can be about 0.1 eV too high for each Sn atom, as our fit to measured intermetallics also finds, with a wide scatter. That changes its energy above the hull only where elemental Sn is a competing phase.", "r²SCAN can give a metal moments that are too large, or that the real one lacks, and can choose the wrong order."], "caution": "Some of these results are doubtful; see the notes after them.", "values": {"formation_energy_eV_per_atom": -0.018, "energy_above_hull_meV_per_atom": 66, "cohesive_energy_eV_per_atom": 4.77, "band_gap_eV": 0.0, "states_at_fermi_level_per_eV_per_atom": 0.4, "unenhanced_sommerfeld_coefficient_mJ_per_K2_per_mol_of_atoms": 0.95, "density_g_per_cm3": 8.99, "volume_Å3_per_atom": 14.93, "magnetic_order": "antiferromagnetic", "kind_of_order_is_decided_in_this_method": true, "net_moment_μB_per_formula_unit": 0.0, "formation_energy_with_spin_orbit_eV_per_atom": -0.017, "band_gap_with_spin_orbit_eV": 0.0, "states_at_fermi_level_with_spin_orbit_per_eV_per_atom": 0.4, "dimensions_of_bonding": 3, "is_polar": false, "nearest_neighbours_Å": {"Fe–Nb": 2.69, "Fe–Sn": 2.69}, "neighbours": {"Fe": "4 Sn at 2.69 Å, 4 Nb at 2.69 Å and 6 Fe at 3.10 Å", "Nb": "8 Fe at 2.69 Å and 6 Sn at 3.10 Å", "Sn": "8 Fe at 2.69 Å and 6 Nb at 3.10 Å"}, "lowest_mixture_of_other_formulas": [{"formula": "Fe", "share_of_atoms": 0.5}, {"formula": "Nb6Sn5", "space_group": "Immm", "share_of_atoms": 0.393, "formation_energy_eV_per_atom": -0.183, "structure_is_from": "the Materials Project"}, {"formula": "NbSn2", "space_group": "Fddd", "share_of_atoms": 0.107, "formation_energy_eV_per_atom": -0.114, "structure_is_from": "the Materials Project"}], "energy_above_that_mixture_meV_per_atom": 66}, "structure": {"cell": {"a": 6.205}, "sites": [["Fe", "8c", 0.25, 0.25, 0.25], ["Nb", "4a", 0, 0, 0], ["Sn", "4b", 0.5, 0.5, 0.5]], "relaxed_in": "r²SCAN", "before_relaxation": {"source": "a calculated one from the Alexandria database", "space_group": "Fm-3m", "cell": {"a": 6.153}, "sites": [["Fe", "8c", 0.25, 0.25, 0.25], ["Nb", "4a", 0, 0, 0], ["Sn", "4b", 0.5, 0.5, 0.5]]}}, "notes_on_the_results": {"notes": ["The formation energy is relative to ferromagnetic bcc Fe, bcc Nb and grey Sn.", "The relaxed crystal is itself among the listed phases, one built by analogy with a form of Ru₂NbSn.", "In its magnetic order, a distortion strains the crystal by up to 1.7%, which is averaged out in the structure that is given."]}, "run_times": {"relaxation_and_ground_state": ["The learned potential PET-OMat, first guess at the structure, which DFT may not use (4 atoms): 6 s on 4 vCPUs (Intel Xeon).", "r²SCAN single point, 4 runs (4 atoms, spin-polarised): from 8 s (6×6×6 k-mesh) to 11 s (864 k-points, light settings) on 4 vCPUs (AMD EPYC), summing to 36 s.", "r²SCAN relaxation (4 atoms, 9×9×9 k-mesh, spin-polarised, 5 steps): 11 s on 4 vCPUs (AMD EPYC).", "r²SCAN relaxation, 3 runs (spin-polarised): from 11 s (4 atoms, 15×15×15 k-mesh, 3 steps) to 14 s (8 atoms, 294 k-points, 8 steps) on 16 vCPUs (AMD EPYC), summing to 36 s.", "r²SCAN single point, 14 runs: from 4 s (4 atoms, 9×9×9 k-mesh, light settings) to 31 s (8 atoms, 720 k-points, spin-polarised) on 4 vCPUs (AMD EPYC), summing to 2.9 min.", "r²SCAN single point with band energies (8 atoms, 720 k-points, bands at 186 k-points, spin-polarised): 16 s on 16 vCPUs (AMD EPYC).", "r²SCAN single point with density of states (8 atoms, 245 k-points, 1,960-point k-mesh for the density of states, spin-polarised): 11 s on 16 vCPUs (AMD EPYC).", "r²SCAN+SOC single point with density of states (8 atoms, 245 k-points, 1,960-point k-mesh for the density of states): 30 s on 16 vCPUs (AMD EPYC).", "Together these used 40 vCPU-minutes."]}}